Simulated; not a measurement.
{"formula": "Ag5SF2", "space_group": "Cm", "property": "Bader charges", "method": {"name": "r²SCAN, with Bader's analysis of the density", "program": "our DFT code", "known_error": "In our tests on over 100 crystals, our DFT code's and VASP's mean charges of an element differed by 0.01 e in the median, and by about 0.3 e at most, in perchlorates, where our DFT code's match a calculation with all the electrons."}, "notes": ["Sites are numbered by element in the order of the structure's list, and are given only where an element's atoms differ by 0.05 e or more.", "A Bader charge is not an oxidation state: in a salt it's usually smaller, and in an alloy it also counts how the atoms share the space.", "Our own script averages the atoms' charges, and gives any maximum of the density on a bond between two like atoms of a non-metal or metalloid to those atoms.", "Electrons between the atoms, as in an electride, count as an atom's unless the density has a maximum there."], "structure": {"cell": {"a": 11.725, "b": 3.148, "c": 7.993, "beta": 117.08}, "sites": [["Ag", "2a", 0, 0, 0], ["Ag", "2a", 0.1312, 0, 0.6882], ["Ag", "2a", 0.2943, 0, 0.4968], ["Ag", "2a", 0.5712, 0, 0.3322], ["Ag", "2a", 0.7296, 0, 0.1588], ["S", "2a", 0.3166, 0, 0.9862], ["F", "2a", 0.4881, 0, 0.7549], ["F", "2a", 0.9484, 0, 0.4221]], "relaxed_in": "r²SCAN", "starting_structure": "a calculated one from the Alexandria database"}, "values": {"mean_charges_e": {"Ag": 0.41, "S": -0.57, "F": -0.75}, "charges_of_unlike_sites_e": {"Ag1": 0.47, "Ag2": 0.53, "Ag3": 0.4, "Ag4": 0.32, "Ag5": 0.35}, "mean_basin_volumes_Å3": {"Ag": 17.5, "S": 19.9, "F": 11.9}}, "ground_state": {"method": "r²SCAN", "program": "our DFT code", "energy_above_hull_meV_per_atom": 62, "magnetic_order": "none"}, "run_times": {"this_property": ["Our DFT code, r²SCAN single point with Bader charges (8 atoms, 735 k-points): 20 s on 16 vCPUs (AMD EPYC)."]}}